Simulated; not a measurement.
{"formula": "Ni2PtF8", "space_group": "C2/m", "property": "band gap", "method": {"name": "HSE06, without phonons or spin–orbit coupling, but for the values that name the coupling", "program": "dft", "known_error": "In our tests on 44 magnetic insulators of 3d metals, HSE06 missed the measured gap, mostly an edge of absorption, by 0.7 eV on average, and was usually too wide."}, "notes": ["Whether the gap is direct is judged in the zone of the magnetic cell, which is twice as large as the crystal's primitive cell and folds its bands.", "Excitations within a partly filled d shell can absorb light far below this gap.", "That is with the moments along c, and is only an estimate, since a magnet's band edges may be other states in the two methods.", "The remaining notes are on the crystal's structure and ground state.", "r²SCAN+U can choose the wrong magnetic order, or give one to a crystal that really has none."], "values": {"band_gap_eV": 4.18, "gap_type": "direct", "least_direct_gap_eV": 4.18, "band_gap_with_spin_orbit_eV": 4.05, "sizes_of_the_largest_moments_within_atomic_spheres_μB": {"Ni": 1.75}}, "structure": {"cell": {"a": 9.28, "b": 6.744, "c": 4.144, "beta": 92.19}, "sites": [["Ni", "4i", 0.3834, 0, 0.2309], ["Pt", "2a", 0, 0, 0], ["F", "4i", 0.1735, 0, 0.2765], ["F", "4i", 0.4031, 0, 0.7374], ["F", "8j", 0.1046, 0.2033, 0.7696]], "relaxed_in": "r²SCAN+U (U = 2.4 eV on Ni)", "starting_structure": "a calculated one from the Alexandria database"}, "ground_state": {"method": "r²SCAN+U", "program": "dft", "energy_above_hull_meV_per_atom": 67, "band_gap_eV": 2.72, "band_gap_with_spin_orbit_eV": 2.58, "magnetic_order": "antiferromagnetic"}, "notes_on_the_results": {"notes": ["The gap with spin–orbit coupling is HSE06's, less the 0.13 eV that the coupling takes from the gap in r²SCAN+U on this structure."]}, "run_times": {"this_property": ["HSE06 single point with band energies (22 atoms, 36 k-points, bands at 8 k-points, spin-polarised): 96 s on 16 vCPUs (AMD EPYC)."]}}